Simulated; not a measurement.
{"formula": "NiCoFeF6", "space_group": "P4_2nm", "property": "magnetic ground state among collinear orders", "method": {"name": "r²SCAN+U (U = 2.4 eV on Ni, 2.3 eV on Co and 2.5 eV on Fe)", "program": "dft", "known_error": "On oxides and halides with a U in our tests, it told rightly whether a magnet has a net moment or is an antiferromagnet in 158 of 184, missed measured ordered moments by 0.3 μB on average, and gave an order to 10 of 11 that really have none. Its competing phases and elements may have used one too. Put on one zero, their energies agreed within 0.13 meV per atom in nine of ten, but about one magnetic run in fifty ended in another state."}, "notes": ["The moments are spins alone, and a site's is that within a sphere whose radius is about 0.4 of its atom's shortest bond.", "In our tests on five chlorides and bromides, the gap in r²SCAN with a U was up to 1.5 eV too narrow. We have tested no fluoride, whose gap may be several eV too narrow."], "caution": "Some of these results are doubtful; see the notes after them.", "values": {"magnetic_order": "antiferromagnetic", "kind_of_order_is_decided_in_this_method": true, "net_moment_μB_per_formula_unit": 0.0, "site_moments_μB": {"Ni": [1.74, -1.74], "Co": [2.63, -2.63], "Fe": [3.47, -3.47]}, "list_of_orders": [{"order": "the ground state's order (spins opposed in none of the Co–Fe pairs at 3.19 Å, none of the Fe–Ni pairs at 3.19 Å, none of the Co–Ni pairs at 3.21 Å and all at 3.67 Å)", "energy_meV_per_magnetic_atom": -17.3}, {"order": "Co and Fe opposed to Ni (spins opposed in none of the Co–Fe pairs at 3.19 Å, all of the Fe–Ni pairs at 3.19 Å, all of the Co–Ni pairs at 3.21 Å and all at 3.67 Å)", "energy_meV_per_magnetic_atom": -13.0}, {"order": "spins opposed in all of the Co–Fe pairs at 3.19 Å, none of the Fe–Ni pairs at 3.19 Å, none of the Co–Ni pairs at 3.21 Å and half at 3.67 Å", "energy_meV_per_magnetic_atom": -12.9}, {"order": "Co opposed to Ni and Fe (spins opposed in all of the Co–Fe pairs at 3.19 Å, none of the Fe–Ni pairs at 3.19 Å, all of the Co–Ni pairs at 3.21 Å and all at 3.67 Å)", "energy_meV_per_magnetic_atom": -11.8}, {"order": "Fe opposed to Ni and Co (spins opposed in all of the Co–Fe pairs at 3.19 Å, all of the Fe–Ni pairs at 3.19 Å, none of the Co–Ni pairs at 3.21 Å and none at 3.67 Å)", "energy_meV_per_magnetic_atom": -10.8}, {"order": "parallel spins", "energy_meV_per_magnetic_atom": 0}]}, "structure": {"cell": {"a": 4.689, "c": 9.555}, "sites": [["Ni", "2a", 0, 0, 0], ["Co", "2a", 0, 0, 0.334], ["Fe", "2a", 0, 0, 0.6667], ["F", "4c", 0.1951, 0.1951, 0.1642], ["F", "4c", 0.1971, 0.1971, 0.839], ["F", "4c", 0.2001, 0.2001, 0.4974]], "relaxed_in": "r²SCAN+U (U = 2.4 eV on Ni, 2.3 eV on Co and 2.5 eV on Fe)", "starting_structure": "a calculated one from the Alexandria database"}, "ground_state": {"method": "r²SCAN+U", "program": "dft", "energy_above_hull_meV_per_atom": 3}, "notes_on_the_results": {"notes": ["By their coarse meshes of k-points, the list's energies can be several meV off.", "Spins are parallel out to 3.19 Å, and opposed in all of the Co–Ni pairs at 3.68 Å and in all of the Fe–Ni pairs at 3.68 Å. The spins form alternating (100) layers, 2.3 Å apart.", "This is the lowest state found from 37 collinear starts. The list's distances and energies, per Ni or Co or Fe atom, are from rougher runs with fewer k-points, on the structure relaxed from parallel spins. With the two compared states relaxed and with the full k-points, this state lies 17.5 meV per Ni or Co or Fe atom below parallel spins. The list leaves out further states, from −12.3 up.", "The electrons with a U may settle in several states, and this is the lowest that a search found in this cell. A run that starts from free atoms' orbitals, with high parallel spins, ends instead in a metal. That lies 218 meV per atom above the lowest state that a search of the orbitals finds, with both on a starting guess that a learned potential had relaxed and DFT hadn't."]}}